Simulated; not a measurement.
{"formula": "Zr2PtGa2", "space_group": "C2/m", "property": "relaxed structure and formation energy", "method": {"name": "r²SCAN", "program": "dft", "known_error": "On alloys and other crystals with few anions or none in our tests, it missed measured formation enthalpies by 0.05 eV per atom and volumes by 1.5% on average. Its competing phases and elements may have used any of our builds. Put on one zero, their energies agreed within 0.13 meV per atom in nine of ten, but about one magnetic run in fifty ended in another state."}, "notes": ["A learned potential took the relaxation's first steps, and DFT finished it. No distortion of lower symmetry was looked for, except any that an order of spins or orbitals brings, so the crystal may be unstable against one.", "The values with spin–orbit coupling rest on a further run, with no atom moved. All the others leave it out.", "The hull is built from a list of measured and predicted phases of these elements, in the same method. Most of those were relaxed by a learned potential and then loosely by DFT, which in a few left the potential's cell as it was.", "In our tests the cohesive energies of 22 transition metals missed by 0.4 eV per atom on average, and a compound carries its elements' errors in proportion.", "The states at the Fermi level are averaged over about 0.1 eV.", "A label such as Zr1 counts that element's sites, in the structure's order.", "The formation energy is relative to ω-Zr (lower in r²SCAN than its usual form), fcc Pt and α-Ga."], "structure": {"cell": {"a": 10.202, "b": 4.084, "c": 9.784, "beta": 116.03}, "sites": [["Zr", "4i", 0.0034, 0, 0.1789], ["Zr", "4i", 0.1824, 0, 0.6109], ["Pt", "4i", 0.285, 0, 0.1666], ["Ga", "4i", 0.3625, 0, 0.9454], ["Ga", "4i", 0.4619, 0, 0.6095]], "relaxed_in": "r²SCAN", "before_relaxation": {"source": "a calculated one from the Alexandria database", "space_group": "C2/m", "cell": {"a": 10.249, "b": 4.124, "c": 9.815, "beta": 115.99}, "sites": [["Zr", "4i", 0.0034, 0, 0.1792], ["Zr", "4i", 0.1816, 0, 0.611], ["Pt", "4i", 0.2847, 0, 0.167], ["Ga", "4i", 0.3622, 0, 0.9449], ["Ga", "4i", 0.4601, 0, 0.6093]]}}, "values": {"formation_energy_eV_per_atom": -0.876, "energy_above_hull_meV_per_atom": 62, "cohesive_energy_eV_per_atom": 5.42, "band_gap_eV": 0.0, "states_at_fermi_level_per_eV_per_atom": 0.77, "unenhanced_sommerfeld_coefficient_mJ_per_K2_per_mol_of_atoms": 1.81, "density_g_per_cm3": 9.37, "volume_Å3_per_atom": 18.32, "magnetic_order": "none", "formation_energy_with_spin_orbit_eV_per_atom": -0.875, "band_gap_with_spin_orbit_eV": 0.0, "states_at_fermi_level_with_spin_orbit_per_eV_per_atom": 0.78, "dimensions_of_bonding": 3, "is_polar": false, "nearest_neighbours_Å": {"Pt–Ga": 2.49, "Zr–Ga": 2.82}, "neighbours": {"Zr1": "6 Ga (2 at 2.82, 2 at 2.93 and 2 at 3.00 Å), 4 Pt (1 at 2.93, 2 at 2.99 and 1 at 3.37 Å) and 5 Zr at 3.35 to 3.80 Å [1 more Ga at 3.38 Å]", "Zr2": "6 Ga (3 at 2.86, 1 at 2.97 and 2 at 3.03 Å), 2 Pt at 2.90 Å and 7 Zr at 3.35 to 3.80 Å", "Pt": "4 Ga (2 at 2.49, 1 at 2.55 and 1 at 2.61 Å) and 6 Zr (5 at 2.90 to 2.99 and 1 at 3.37 Å)", "Ga1": "3 Pt (2 at 2.49 and 1 at 2.61 Å), 1 Ga at 2.53 Å and 5 Zr (2 at 2.93, 1 at 2.97 and 2 at 3.00 Å)", "Ga2": "1 Pt at 2.55 Å, 1 Ga at 2.58 Å and 7 Zr (2 at 2.82, 3 at 2.86 and 2 at 3.03 Å)"}, "shortest_distances_of_other_pairs_Å": {"Pt–Pt": 3.64}, "lowest_mixture_of_other_formulas": [{"formula": "ZrPtGa", "space_group": "P-62c", "share_of_atoms": 0.6, "formation_energy_eV_per_atom": -1.08, "structure_is_from": "the Materials Project"}, {"formula": "ZrGa", "space_group": "I4_1/amd", "share_of_atoms": 0.4, "formation_energy_eV_per_atom": -0.724, "structure_is_from": "the Materials Project"}], "energy_above_that_mixture_meV_per_atom": 62}, "notes_on_the_results": {"notes": ["Another structure of this formula, one from Alexandria in space group P4/mbm, lies 43 meV per atom below the crystal. That structure has a formation energy of −0.919 eV per atom and 17.8 Å³ per atom, and is listed with 10 atoms in its primitive cell. On its own mesh of k-points, that structure's gap is zero in r²SCAN.", "No lower state came from starting with parallel or opposed spins. The relaxation ended with a net 0.07 μB in its cell of 10 atoms, which counts as only a trace, so the final run had no spin."]}, "run_times": {"relaxation_and_ground_state": ["The learned potential PET-MAD, first guess at the structure, which DFT may not use (10 atoms): 15 s on 4 vCPUs (AMD EPYC).", "r²SCAN single point, 3 runs (10 atoms): from 25 s (200 k-points, light settings) to 27 s (64 k-points, spin-polarised) on 4 vCPUs (Intel Xeon), summing to 78 s.", "r²SCAN single point, 15 runs: from 7 s (10 atoms, 200 k-points, spin-polarised, light settings) to 57 s (20 atoms, 120 k-points, spin-polarised, light settings) on 16 vCPUs, summing to 4.5 min.", "r²SCAN relaxation, 2 runs (10 atoms, 240 k-points, spin-polarised, 7 steps): 1.7 min each on 16 vCPUs (Intel Xeon).", "r²SCAN single point with band energies (10 atoms, 288 k-points, bands at 346 k-points): 17 s on 16 vCPUs (Intel Xeon).", "r²SCAN single point with density of states (10 atoms, 135 k-points, 1,080-point k-mesh for the density of states): 17 s on 16 vCPUs (Intel Xeon).", "r²SCAN+SOC single point with density of states (10 atoms, 135 k-points, 1,080-point k-mesh for the density of states): 53 s on 16 vCPUs (Intel Xeon).", "Together these used 2.6 vCPU-hours."]}}